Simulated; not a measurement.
{"formula": "Ca4Sb2O", "space_group": "I4/mmm", "property": "point defect", "of": {"defect": "N on O's site"}, "method": {"name": "HSE06 supercell at one k-point, with the atoms held where r²SCAN+rVV10 left them after a search in PBEsol, and corrected for its size", "program": "VASP 6.6.1, with our DFT code for the band gap and the permittivities, and pydefect 0.10.1 for the correction"}, "notes": ["Charges from +1 to −1 were calculated, in a supercell of 49 atoms whose images lie 10.4 Å apart. There, at one mean-value k-point, away from Γ, VASP relaxed ten defect structures with PBEsol, and then, with r²SCAN+rVV10, the best at each charge that the defect held. A relaxation stops, often at its first step in the second functional, once it is predicted to gain under 4 meV more in the first or 8 meV in the second, and that gain is counted. One that runs out of steps may have up to 50 meV left. The size correction (after Kumagai and Oba) uses a static permittivity of 17 to 33 by axis.", "Only the nearest neighbours are listed, so longer bonds may be left out.", "A shallow level's depth isn't the hybrid's own, since the model takes its mass and permittivity from the study in r²SCAN.", "The remaining notes are on the crystal's structure and ground state.", "The gap in r²SCAN+rVV10 is typically 20 to 30% too narrow, by our tests.", "With spin–orbit coupling a gap in r²SCAN+rVV10 is usually too narrow, so it needn't be nearer the real one than the gap without."], "caution": "Some of these results are doubtful; see the notes after them.", "values": {"host_band_gap_eV": 1.54, "stable_charges": [0, -1], "transition_levels": [{"charges": "0/-1", "above_valence_band_eV": 0.01, "below_conduction_band_eV": 1.53, "kind": "shallow acceptor"}]}, "structure": {"cell": {"a": 4.668, "c": 16.212}, "sites": [["Ca", "4c", 0, 0.5, 0], ["Ca", "4e", 0, 0, 0.1651], ["Sb", "4e", 0, 0, 0.3607], ["O", "2a", 0, 0, 0]], "relaxed_in": "r²SCAN+rVV10", "starting_structure": "a measured one from the Crystallography Open Database"}, "ground_state": {"method": "r²SCAN+rVV10", "program": "our DFT code", "energy_above_hull_meV_per_atom": 0, "magnetic_order": "none"}, "notes_on_the_results": {"notes": ["VASP then ran HSE06 on two of the defect's structures and on the perfect cell, with the atoms held. Those are the states that were stable in r²SCAN or might become so, and the hybrid hasn't tested any other charge. The valence-band top is the perfect cell's highest level, moved by r²SCAN's step from its k-point to the true top, and the gap of 1.5 eV is HSE06's by our DFT code. These values leave out spin–orbit coupling, which narrows the ground state's gap by 0.18 eV.", "As the Fermi level rises through the gap, the defect's charge goes from 0 to −1. (0/−1) is shallow: no deeper state of its hole was found, and a hydrogen-like model with a calculated band mass of 0.44 free-electron masses binds it by roughly 0.013 eV. No positive state was found to be stable in the gap.", "Counting from the valence-band top, the study from r²SCAN+rVV10's energies, in the same gap, has (0/−1) shallow, about 0.013 eV from the valence-band top by a hydrogen-like model.", "At a charge of −1, it has 6 Ca at 2.33 to 2.55 Å, where O had 6 Ca at 2.33 to 2.68 Å.", "In HSE06 some of the charge is in a band at a charge of 0, so that state is left out.", "These further numbers aren't settled. A state at a charge of 0 isn't counted, since some of the charge is in a band. If it is counted, then by HSE06's own states, at 0 and −1, (0/−1) lies 0.00 eV inside the valence band. The energy of so spread a hole depends on the cell. At its one k-point, the perfect crystal's highest filled level lies 0.24 eV below the valence-band top, and the hole gains up to 0.11 eV by exchange with itself."], "on_the_method": {"known_error": "Only two deep acceptors' levels were checked, which were 0.06 and 0.13 eV deeper than measured."}}, "run_times": {"this_property": ["Our DFT code, r²SCAN single point, 2 runs (7 atoms): 6 s (75 k-points) and 7 s (243 k-points) on 4 vCPUs (Intel Xeon Platinum 8488C).", "Our DFT code, r²SCAN single point with band energies, 5 runs (7 atoms, 75 k-points): from 4 s (bands at 5 k-points) to 8 s (bands at 55 k-points) on 4 vCPUs, summing to 29 s.", "Our DFT code, HSE06 single point with band energies (7 atoms, 147 k-points, bands at 2 k-points): 58 s on 16 vCPUs (AMD EPYC).", "Our DFT code, r²SCAN single point with band energies (7 atoms, 147 k-points, bands at 4 k-points): 7 s on 4 vCPUs (AMD EPYC).", "Our DFT code, r²SCAN DFPT Γ-point phonons, permittivity and Born charges with their ground state (7 atoms, 100 k-points, 600-point k-mesh for the density and further k-points of its own for the field's response): 37 s on 16 vCPUs (AMD EPYC).", "pydefect, finite-size charge corrections, 10 runs: 2 to 3 s each on 4 vCPUs, summing to 23 s.", "Its runs, timed or not, include those on the perfect crystal, and the semilocal search for the defect's structures."]}}